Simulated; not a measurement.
{"formula": "Rb2Ni(H2P2O7)2·2H2O", "space_group": "P-1", "property": "surface energy and band edges", "of": {"face": "(0 0 1)", "termination": "O, with HO at 0.10 Å beneath it as cut"}, "method": {"name": "r²SCAN+U (U = 2.4 eV on Ni) on a slab, with HSE06 for the band edges that are marked so", "program": "dft", "known_error": "Magnets with a gap are untested, and on ten faces of other crystals ionisation energies were on average 0.8 eV too low in r²SCAN and 0.4 eV off in HSE06, and up to 1.7 and 1.1 too low. No slab in those tests had a U."}, "notes": ["The slab was started in the crystal's magnetic order, and no other was tried at the face.", "The moments are sizes, for each element's outermost atoms, however deep those lie. Each is within a sphere whose radius is about 0.4 of its atom's shortest bond, so a change in that bond at the face changes the value by that alone.", "The cut breaks 7.9 Rb–O (2.89 to 3.34 Å) bonds per nm², besides 3.9 H···O (1.77 Å) hydrogen bonds, for the two new faces together.", "With a U, the d or f electrons at a face may have several states, and no other was sought.", "The slab is bare and stoichiometric. A learned potential (PET-OMat) chose its cut and starting positions, from which r²SCAN+U relaxed it, with its middle held. A reconstruction may have been missed.", "The remaining notes are on the crystal's structure and ground state.", "In our tests on oxides of divalent Mn or Ni, the gap in r²SCAN with a U was mostly too narrow, by up to 1.8 eV.", "r²SCAN+U can choose the wrong magnetic order, or give one to a crystal that really has none."], "caution": "The crystal's structure or ground state is in some doubt; see the notes after the results.", "structure": {"cell": {"a": 6.935, "b": 7.334, "c": 7.705, "alpha": 81.6, "beta": 70.6, "gamma": 85.56}, "sites": [["Rb", "2i", 0.4041, 0.7805, 0.2071], ["Ni", "1a", 0, 0, 0], ["H", "2i", 0.1159, 0.3198, 0.7957], ["H", "2i", 0.1184, 0.1838, 0.6535], ["H", "2i", 0.2363, 0.466, 0.0452], ["H", "2i", 0.4202, 0.233, 0.4196], ["P", "2i", 0.1517, 0.2326, 0.2604], ["P", "2i", 0.2635, 0.6974, 0.7443], ["O", "2i", 0.0513, 0.2115, 0.7808], ["O", "2i", 0.0899, 0.7332, 0.6444], ["O", "2i", 0.1878, 0.1151, 0.1075], ["O", "2i", 0.2301, 0.155, 0.4166], ["O", "2i", 0.2447, 0.4267, 0.1758], ["O", "2i", 0.2379, 0.504, 0.8464], ["O", "2i", 0.2548, 0.8481, 0.8595], ["O", "2i", 0.4566, 0.7088, 0.5675]], "relaxed_in": "r²SCAN+U (U = 2.4 eV on Ni)", "starting_structure": "a calculated one from the Materials Project", "slab": {"atoms": 93, "thickness_A": 21.6, "surface_cell": {"a": 6.94, "b": 7.33, "gamma": 85.6}}}, "values": {"surface_energy_J_per_m2": 0.18, "ionisation_energy_eV": 7.48, "electron_affinity_eV": 2.38, "ionisation_energy_hse06_eV": 8.11, "electron_affinity_hse06_eV": 1.86, "gap_at_face_eV": 5.1, "tensile_surface_stress_averaged_over_directions_N_per_m": 0.4, "outer_atoms_move_out_from_slab_middle_A": {"O": -0.01}, "moment_within_spheres_of_topmost_atoms_μB": {"Ni": 1.74}, "their_moment_within_spheres_in_the_crystal_μB": {"Ni": 1.75}}, "ground_state": {"method": "r²SCAN+U", "program": "dft", "energy_above_hull_meV_per_atom": 0, "magnetic_order": "ferromagnetic", "kind_of_order_is_decided_in_this_method": false}, "notes_on_the_results": {"notes": ["The remaining notes are on the crystal's structure and ground state.", "The magnetic order is undecided, since the lowest states are too close to rank with confidence.", "The gap depends on the order: in r²SCAN+U and on the same k-points, another state, with opposed spins and no net moment, has a gap that is 0.05 eV wider."]}, "run_times": {"this_property": ["The learned potential PET-OMat, first guess at the structure, which DFT may not use (31 atoms): 25 s on 4 vCPUs (AMD EPYC).", "The learned potential PET-OMat, screening and relaxations of candidate slabs, 4 runs: from 2.9 min (at most 96 atoms, 1 face) to 14 min (at most 96 atoms, 12 faces) on 16 vCPUs (AMD EPYC), summing to 26 min.", "r²SCAN+U relaxation in a fixed cell, 6 runs (9 k-points, spin-polarised, cell with vacuum): from 75 s (93 atoms, 6 steps) to 2.4 min (93 atoms, 13 steps) on 16 vCPUs (AMD EPYC), summing to 10 min.", "r²SCAN+U single point, 12 runs (spin-polarised): from 11 s (31 atoms, 36 k-points) to 54 s (93 atoms, 9 k-points, cell with vacuum) on 16 vCPUs (AMD EPYC), summing to 6.3 min.", "r²SCAN+U single point with band energies, 5 runs (spin-polarised): from 11 s (31 atoms, 18 k-points, bands at 1 k-point) to 1.9 min (93 atoms, 9 k-points, bands at 20 k-points, cell with vacuum) on 16 vCPUs (AMD EPYC), summing to 6.1 min.", "HSE06 single point with band energies (31 atoms, 18 k-points, bands at 7 k-points, spin-polarised): 57 s on 16 vCPUs (AMD EPYC).", "HSE06 single point, 3 runs (62 atoms, 4 k-points, spin-polarised, cell with vacuum): 94 s to 1.8 min each on 16 vCPUs (AMD EPYC), summing to 5.1 min.", "Together these used 15 vCPU-hours.", "These runs were for 3 cuts of its faces together."]}}